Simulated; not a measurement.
{"formula": "Zr5Ga2Al", "space_group": "I4/mcm", "property": "Bader charges", "method": {"name": "r²SCAN, with Bader's analysis of the density", "program": "our DFT code", "known_error": "In our tests on over 100 crystals, our DFT code's and VASP's mean charges of an element differed by 0.01 e in the median, and by about 0.3 e at most, in perchlorates, where our DFT code's match a calculation with all the electrons."}, "notes": ["Sites are numbered by element in the order of the structure's list, and are given only where an element's atoms differ by 0.05 e or more.", "A Bader charge is not an oxidation state: in a salt it's usually smaller, and in an alloy it also counts how the atoms share the space.", "Our own script averages the atoms' charges, and gives any maximum of the density on a bond between two like atoms of a non-metal or metalloid to those atoms.", "Electrons between the atoms, as in an electride, count as an atom's unless the density has a maximum there.", "The remaining notes are on the crystal's structure and ground state.", "r²SCAN can give a metal moments that are too large, or that the real one lacks, and can choose the wrong order."], "values": {"mean_charges_e": {"Zr": 0.98, "Ga": -1.61, "Al": -1.67}, "charges_of_unlike_sites_e": {"Zr1": 1.07, "Zr2": 0.95}, "mean_basin_volumes_Å3": {"Zr": 18.6, "Ga": 23.1, "Al": 26.5}}, "structure": {"cell": {"a": 7.235, "c": 12.665}, "sites": [["Zr", "4c", 0, 0, 0], ["Zr", "16l", 0.168, 0.668, 0.1499], ["Ga", "8h", 0.3718, 0.8718, 0], ["Al", "4a", 0, 0, 0.25]], "relaxed_in": "r²SCAN", "starting_structure": "a calculated one from the Alexandria database"}, "ground_state": {"method": "r²SCAN", "program": "our DFT code", "energy_above_hull_meV_per_atom": 53, "magnetic_order": "ferromagnetic"}, "run_times": {"this_property": ["Our DFT code, r²SCAN single point with Bader charges (16 atoms, 256 k-points, spin-polarised): 34 s on 16 vCPUs (AMD EPYC)."]}}